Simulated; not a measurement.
{"formula": "CsSnPS4", "space_group": "Pnma", "property": "dielectric response", "method": {"name": "r²SCAN perturbation theory for the field, and r²SCAN+rVV10 finite displacements for the vibrations, at 0 K", "program": "dft", "known_error": "In our tests against measurements, in r²SCAN, electronic permittivities of main-group and closed-shell compounds were typically 4% too high (65 crystals)."}, "notes": ["The indices and the reflectance, at normal incidence, hold well below the gap and above the vibrations, and the polarisability is by Clausius and Mossotti's relation. A single permittivity is a mean over directions, and the single index and the reflectance follow from the mean electronic permittivity. The principal indices are listed lowest first, and the birefringence is their spread.", "Tensors have x along a and y in the plane of a and b, and a Born tensor is that of the atom at its site's listed position, with a row for each direction of the field. An element's sites are numbered in the structure's order.", "The listed frequencies are harmonic, at Γ and transverse, with each degenerate set given once, and a negative one is imaginary. Stability away from Γ wasn't calculated.", "The values leave out spin–orbit coupling.", "The remaining notes are on the crystal's structure and ground state.", "The gap in r²SCAN+rVV10 is typically 20 to 30% too narrow, by our tests."], "caution": "The crystal's structure or ground state is in some doubt; see the notes after the results.", "structure": {"cell": {"a": 18.311, "b": 6.667, "c": 6.194}, "sites": [["Cs", "4c", 0.204, 0.25, 0.1156], ["Sn", "4c", 0.5009, 0.25, 0.7867], ["P", "4c", 0.4043, 0.25, 0.3093], ["S", "4c", 0.0169, 0.25, 0.1445], ["S", "4c", 0.3522, 0.25, 0.5955], ["S", "8d", 0.1217, 0.4992, 0.6351]], "relaxed_in": "r²SCAN+rVV10", "starting_structure": "a calculated one from the Materials Project"}, "values": {"static_permittivity": null, "electronic_permittivity": 5.27, "ionic_permittivity": null, "refractive_index": 2.3, "principal_refractive_indices": [2.072, 2.393, 2.408], "birefringence": 0.336, "reflectance_below_the_gap": 0.155, "electronic_polarisability_Å3_per_formula_unit": 26.5, "static_permittivity_tensor": null, "electronic_permittivity_tensor": [[4.29, 0, 0], [0, 5.8, 0], [0, 0, 5.73]], "born_charges_e": [{"site": "Cs", "mean": 1.47, "tensor": [[1.89, 0, 0.12], [0, 1.33, 0], [0.13, 0, 1.2]]}, {"site": "Sn", "mean": 3.15, "tensor": [[2.42, 0, 0.43], [0, 3.37, 0], [0.18, 0, 3.66]]}, {"site": "P", "mean": 2.53, "tensor": [[1.1, 0, -0.46], [0, 3.57, 0], [0.14, 0, 2.92]]}, {"site": "S1", "mean": -1.88, "tensor": [[-1.24, 0, 0.17], [0, -1.57, 0], [0.28, 0, -2.83]]}, {"site": "S2", "mean": -1.54, "tensor": [[-1.58, 0, 0.21], [0, -1.0, 0], [0.18, 0, -2.05]]}, {"site": "S3", "mean": -1.86, "tensor": [[-1.3, -0.18, 0], [-0.42, -2.85, -0.55], [0.12, -0.32, -1.45]]}], "infrared_active_frequencies_cm-1": [-38, 7, 31, 39, 50, 50, 70, 84, 97, 97, 98, 116, 139, 145, 158, 160, 200, 221, 221, 254, 256, 256, 288, 292, 421, 422, 519, 525, 531, 582, 586], "permittivity_that_each_adds": null, "other_optical_frequencies_cm-1": [-39, 20, 23, 27, 27, 32, 41, 42, 45, 48, 52, 64, 69, 70, 75, 83, 85, 86, 88, 100, 113, 113, 125, 126, 144, 148, 148, 153, 153, 190, 191, 200, 207, 207, 251, 251, 254, 256, 256, 292, 293, 418, 418, 513, 513, 526, 526, 531, 574, 580], "highest_polar_longitudinal_frequency_cm-1": 599}, "ground_state": {"method": "r²SCAN+rVV10", "program": "dft", "energy_above_hull_meV_per_atom": 16, "magnetic_order": "none"}, "notes_on_the_results": {"notes": ["The static permittivity is too unsure to count as a result. A vibration at Γ is imaginary, at 39i cm⁻¹, so in r²SCAN+rVV10 the crystal would distort, unless zero-point motion or heat holds it. The ions' response holds only at a minimum. Moving the atoms along the vibration at 39i cm⁻¹ would lower the space group to P2_12_12_1. From the electrons and the real vibrations alone, the static permittivity would be 8.40 along a, 9.04 along b and 13.7 along c, with a mean of 10.4. That leaves out a polar vibration that came out imaginary or at zero, so a real crystal's value may be far higher for a field along that vibration's dipole.", "The lowest optical vibration's kinetic energy is 60% S and 36% Sn, and the highest one's 63% P and 37% S.", "By site, the lowest vibration's kinetic energy is 47% S1, 36% Sn and 12% S3.", "The structure's symmetry forbids piezoelectricity.", "The remaining notes are on the crystal's structure and ground state.", "The crystal's relaxation moved far from the starting structure."]}, "run_times": {"this_property": ["r²SCAN+rVV10 finite-difference Γ-point phonons with their ground state (28 atoms, 18 k-points): 3.0 min on 16 vCPUs (AMD EPYC).", "r²SCAN DFPT permittivity and Born charges with their ground state (28 atoms, 18 k-points, further k-points of its own for the field's response): 93 s on 16 vCPUs (AMD EPYC).", "Together these used 73 vCPU-minutes."]}}